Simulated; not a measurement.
{"formula": "AgCu2PSe4", "space_group": "I-42m", "property": "Seebeck coefficient against doping and temperature", "of": {"carriers": "electrons"}, "method": {"name": "Boltzmann equation at a constant relaxation time, on r²SCAN's bands with spin–orbit coupling", "program": "The DFT code and BoltzTraP2 26.3.1", "known_error": "In our tests on 18 doped crystals with gaps under 1 eV in r²SCAN, it missed 76 measured coefficients by 24 μV/K in the median, and nine in ten by under 100."}, "notes": ["BoltzTraP2 interpolated the bands from 213 k-points that symmetry leaves distinct, and misses further points near the edges by about 3 meV.", "The undoped values hang on the gap, and the coefficient above all on the assumption that electrons and holes have the same relaxation time. At 300 K they hold only for a perfect crystal, since a real one's defects can outnumber so few carriers. At 300 K the coefficient can be tens of μV/K off, since the sums count no state over 18 kT from the Fermi level.", "Each mass is that of one parabolic band with as many electrons and the same conductivity or Seebeck coefficient. Those are of the electrons alone, and count the undoped crystal's own among them.", "The values without an axis are for grains of all orientations side by side.", "While one sign of carrier conducts, the coefficient depends on how the relaxation time changes with energy, and not on its length. The second set of values has scattering in proportion to the density of states, which in doped crystals missed measurements by more, nearly always falling short, and sometimes had the wrong sign.", "Doping only moves the Fermi level in the static crystal's bands, which is crude at 10²¹ per cm³. Phonon drag and polarons are left out, and whether the crystal can be so doped or so heated isn't calculated.", "The remaining notes are on the crystal's structure and ground state.", "r²SCAN puts Cu's and Ag's filled d levels too high, so such a compound's gap is typically 0.6 to 1.1 eV too narrow, and can close."], "caution": "Some of these results are doubtful; see the notes after them.", "values": {"net_doping_per_cm3": [1e+18, 1e+19, 1e+20, 1e+21], "seebeck_coefficient_microvolt_per_K": {"300 K": [-207, -75, -68, -38], "600 K": [-324, -174, -124, -75], "900 K": [-215, -273, -182, -102]}, "seebeck_coefficient_with_scattering_by_density_of_states_microvolt_per_K": {"300 K": [-148, -24, 72, 13], "600 K": [-239, -72, 52, 42], "900 K": [-246, -144, 2, 68]}, "seebeck_coefficient_by_axis_microvolt_per_K": {"a": {"300 K": [-208, -76, -77, -43], "600 K": [-330, -183, -139, -81], "900 K": [-220, -289, -199, -108]}, "c": {"300 K": [-205, -73, -49, -14], "600 K": [-315, -159, -91, -50], "900 K": [-204, -242, -140, -79]}}, "conductivity_over_relaxation_time_1e18_per_ohm_m_s": {"300 K": [0.24, 1.9, 8.1, 30], "600 K": [0.18, 1.4, 6.9, 29], "900 K": [0.3, 0.9, 5.4, 26]}, "conductivity_over_relaxation_time_by_axis_1e18_per_ohm_m_s": {"a": {"300 K": [0.22, 1.7, 8.3, 37], "600 K": [0.16, 1.3, 7.1, 35], "900 K": [0.3, 0.89, 5.7, 32]}, "c": {"300 K": [0.28, 2.2, 7.9, 16], "600 K": [0.2, 1.6, 6.4, 16], "900 K": [0.31, 0.93, 4.8, 16]}}, "undoped_seebeck_coefficient_microvolt_per_K": {"300 K": -546, "600 K": -270, "900 K": -159}, "undoped_seebeck_coefficient_with_scattering_by_density_of_states_microvolt_per_K": {"300 K": -841, "600 K": -409, "900 K": -262}, "undoped_seebeck_coefficient_by_axis_microvolt_per_K": {"a": {"300 K": -551, "600 K": -259, "900 K": -160}, "c": {"300 K": -538, "600 K": -289, "900 K": -156}}, "undoped_conductivity_over_relaxation_time_1e18_per_ohm_m_s": {"300 K": 5.5e-05, "600 K": 0.027, "900 K": 0.27}, "undoped_conductivity_over_relaxation_time_by_axis_1e18_per_ohm_m_s": {"a": {"300 K": 5e-05, "600 K": 0.025, "900 K": 0.26}, "c": {"300 K": 6.6e-05, "600 K": 0.03, "900 K": 0.27}}, "undoped_carriers_of_each_sign_per_cm3": {"300 K": 180000000000000.0, "600 K": 1.2e+17, "900 K": 2.2e+18}, "fermi_level_above_the_conduction_band_bottom_eV": {"300 K": [0.01, 0.14, 0.31, 0.5], "600 K": [-0.06, 0.09, 0.26, 0.48], "900 K": [-0.11, 0.0, 0.2, 0.45]}, "conductivity_mass_in_electron_masses": {"300 K": [0.12, 0.15, 0.35, 0.94], "600 K": [0.16, 0.2, 0.41, 0.98], "900 K": [0.3, 0.33, 0.52, 1.1]}, "seebeck_mass_in_electron_masses": {"300 K": [0.1, 0.12, 0.5, 1.3], "600 K": [0.14, 0.18, 0.51, 1.3], "900 K": [0.28, 0.31, 0.59, 1.2]}, "highest_power_factor_over_relaxation_time_1e10_W_per_m_K2_s": {"300 K": 4.4, "600 K": 16, "900 K": 28}, "doping_at_that_power_factor_per_cm3": {"300 K": 2e+20, "600 K": 1e+21, "900 K": 7e+20}, "seebeck_coefficient_at_that_power_factor_microvolt_per_K": {"300 K": -57, "600 K": -75, "900 K": -114}, "with_a_coefficient_of_at_least_100_microvolt_per_K": {"highest_power_factor_over_relaxation_time_1e10_W_per_m_K2_s": {"300 K": 1.2, "600 K": 15}, "doping_at_that_power_factor_per_cm3": {"300 K": 3e+18, "600 K": 3e+20}, "seebeck_coefficient_at_that_power_factor_microvolt_per_K": {"300 K": -133, "600 K": -101}}, "gap_of_these_bands_eV": 0.5}, "structure": {"cell": {"a": 5.788, "c": 10.389}, "sites": [["Ag", "2a", 0, 0, 0], ["Cu", "4d", 0, 0.5, 0.25], ["P", "2b", 0, 0, 0.5], ["Se", "8i", 0.2214, 0.2214, 0.3693]], "relaxed_in": "r²SCAN", "starting_structure": "a calculated one from the Alexandria database"}, "ground_state": {"method": "r²SCAN", "program": "dft", "energy_above_hull_meV_per_atom": 0, "magnetic_order": "none"}, "notes_on_the_results": {"notes": ["The undoped crystal's own electrons and holes change the coefficient by 10 μV/K or more up to 10¹⁹ per cm³ at 900 K, and the second set's often at heavier doping and lower temperature too. Those values hang on the gap, and on giving electrons and holes the same relaxation time. r²SCAN usually makes a gap too narrow. HSE06 gives these bands a gap of 1.22 eV.", "The bands have a gap of 0.50 eV, against a gap of 0.53 eV without spin–orbit coupling.", "Within 0.3 eV of their bottom, the conduction bands have minima at Γ (one valley) and at the zone-boundary point k = (0.5, 0.5, 0) (2 valleys, 0.27 eV higher). Here k is in the reciprocal axes of the conventional cell. Valleys with a barrier of under 15 meV between them count as one.", "The highest power factor is sought among the dopings of 10¹⁷ to 10²¹ per cm³ that give the coefficient the carriers' own sign, and leave the Fermi level within 0.5 eV of the gap. At 600 K it is still rising at one of those limits. At 300 and 600 K its coefficient is under 100 μV/K in size, so the carriers' own conduction of heat would leave a poor thermoelectric."]}, "run_times": {"this_property": ["r²SCAN+SOC single point with band energies, 4 runs (8 atoms, 5×5×5 k-mesh): from 16 s (bands at 16 k-points) to 49 s (bands at 102 k-points) on 16 vCPUs (AMD EPYC), summing to 2.1 min.", "BoltzTraP2, band interpolation and Boltzmann transport (8 atoms, 12 bands, 213 irreducible k-points): 11 s on 4 vCPUs (AMD EPYC).", "BoltzTraP2, band interpolation and search for valleys (8 atoms, 12 bands, 213 irreducible k-points): 9 s on 4 vCPUs (AMD EPYC).", "Together these used 34 vCPU-minutes."]}}